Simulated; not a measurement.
{"material": "amorphous AlPO₄ on monolayer MoS₂", "family": "amorphous insulators on monolayer channels", "design": {"channel": "MoS2", "host": "P", "guest": "Al", "share": 0.5, "nitrogen": 0}, "what": "one periodic stack of amorphous AlPO₄ and monolayer MoS₂, with two interfaces", "formula": "Al21Mo12H8O88P21S24", "method": "A stack is periodic, with one perfect trigonal prismatic sheet of 12 formula units between the two faces of a film of the insulator. The film was melted and quenched alone by the learned potential PET-MAD, with every mass set to 25 u, and four hydrogens on each face, which extra anions balance (two H₂O in an oxide). Restraints kept it within 21 Å, the anions apart, and each hydrogen on an anion near its face. That potential, with D3's dispersion, laid the sheet on the film and set the stack's height. Then r²SCAN+rVV10 relaxed its atoms for up to about eight steps at Γ, and r²SCAN at one other k-point lined up the sheet and the film's middle by the potentials at their atoms. The insulator's edges are medians over 6 cells of the glass alone, which PET-MAD quenched and r²SCAN relaxed. They are from PBE0 with 1/ε∞ of exact exchange, in one snapshot of PET-MAD's zero-point and 300 K vibrations. The sheet is cut from the 2H crystal, as r²SCAN+rVV10 relaxes that. Its edges are the free sheet's in HSE06, each moved as spin–orbit coupling moves r²SCAN's. The code is our DFT code, but for the crystal, the spin–orbit shifts and the glass's ε∞, which are VASP's.", "check_against_measurements": {"summary": "This method failed its check, against 20 barriers for holes by photoemission on MoS₂ and WS₂ of one or more layers. A change of insulator was 1.31 eV off (root mean square), where 0.5 was allowed and predicting no change gives 1.28. The values were 1.0 eV off, and the worst, one each of TiO₂ and ZnO, 2.5 eV. Three changes of channel on silica were 0.95 eV off, against 0.57. Six conduction edges by internal photoemission were from 0.4 eV too low to 1.4 eV too high. These figures are from before hydrogen was tethered to the anions in the melt. The channel's gap, which the barrier for electrons subtracts, is unchecked, as are the density, the permittivity and the bonds.", "properties": {}}, "caveats": ["The barriers rest on the dipoles of the film's faces, which the potential and the assumed amount of hydrogen set, and the standard errors leave that out. The potential feels no long-range field, and nothing keeps a film unpolarised. So a stack's barriers are for the film's middle, between faces whose own can differ by 2 eV. An insulator that is grown on a sheet may meet it quite differently, and its screening of the sheet's gap isn't included.", "A stack has a gap if r²SCAN gives it over 0.3 eV at its one k-point. The others are averaged in, and the mean is unsound if they are the majority.", "By our own rule, a cell is partly crystallised if its cations' strongest Bragg peak is over half a perfect crystal's. Glassy ones have 0.15 to 0.4 of it, and some lie between.", "The hybrid's gaps of these glasses can miss those of real films by about 2 eV either way. Silica's is 9.9 eV against a measured 8.9 (Afanas'ev and Stesmans, 2000).", "The quick quench leaves defects in some films, such as molecules of water, or silicon with under four anions."], "against_photoemission": "This very pair wasn't compared. In the check's Al₂O₃ on monolayer MoS₂, the insulator's conduction edge over the channel's valence edge is 0.31 eV above one group's measured value, and the barrier for holes is 0.61 eV below one group's measured value. In the check's Al₂O₃ on multilayer MoS₂, the barrier for holes is within 0.1 eV of the median of 2 series of measurements (whose values span 0.0 eV). In the check's Al₀.₅₇Hf₀.₄₃O₁.₇₂ on multilayer MoS₂, the barrier for holes is 0.18 eV below one group's measured value. In the check's Al₀.₇₁Hf₀.₂₉O₁.₆₅ on multilayer MoS₂, the barrier for holes is 0.25 eV below one group's measured value. This design may miss by another amount.", "this_stack": {"electron_barrier_ev": 2.415, "hole_barrier_ev": 4.562, "r2scan_gap_at_one_k_point_ev": 2.12}, "mean_of_all_stacks": {"electron_barrier_ev": 3.181, "hole_barrier_ev": 3.795, "percent_with_a_gap": 75.0}, "partly_crystallised": false, "strongest_bragg_peak_of_the_cations": 0.291, "closest_pair_across_without_hydrogen": {"atoms": "S–O", "angstrom": 2.98}, "hydrogens_on_no_anion": 0, "oxygens_with_two_or_more_hydrogens": 1, "quench_ps": 13.8, "structure_from_learned_potential": {"lattice_angstrom": [[11.0, 0.0, 0.0], [-5.5, 9.526, 0.0], [0.0, 0.0, 27.024]], "sites_fractional": [["Mo", 0.1612, 0.6582, 0.0566], ["S", 0.8279, 0.326, 0.9983], ["S", 0.8271, 0.3253, 0.1135], ["Mo", 0.3276, 0.9919, 0.0568], ["S", 0.9951, 0.6595, 0.9991], ["S", 0.9942, 0.6586, 0.1141], ["Mo", 0.1611, 0.1581, 0.0568], ["S", 0.8292, 0.8259, 0.9989], ["S", 0.8269, 0.8257, 0.1136], ["Mo", 0.3277, 0.4916, 0.0564], ["S", 0.996, 0.1592, 0.9986], ["S", 0.9937, 0.1592, 0.1138], ["Mo", 0.4941, 0.8248, 0.0559], ["S", 0.1621, 0.4923, 0.9988], ["S", 0.1609, 0.4917, 0.114], ["Mo", 0.4948, 0.3256, 0.057], ["S", 0.1607, 0.9913, 0.9996], ["S", 0.1611, 0.9919, 0.1146], ["Mo", 0.6609, 0.6582, 0.056], ["S", 0.3279, 0.3249, 0.0], ["S", 0.3279, 0.3257, 0.1143], ["Mo", 0.8282, 0.9927, 0.0559], ["S", 0.4941, 0.6578, 0.9984], ["S", 0.4939, 0.6578, 0.1131], ["Mo", 0.6608, 0.1599, 0.0558], ["S", 0.3268, 0.8248, 0.999], ["S", 0.3286, 0.8252, 0.1141], ["Mo", 0.8277, 0.4919, 0.0563], ["S", 0.4929, 0.1595, 0.9993], ["S", 0.4952, 0.1591, 0.1141], ["Mo", 0.9948, 0.8254, 0.0569], ["S", 0.6606, 0.4914, 0.9987], ["S", 0.6619, 0.4931, 0.114], ["Mo", 0.9944, 0.3256, 0.056], ["S", 0.6611, 0.9925, 0.9984], ["S", 0.6611, 0.9937, 0.1129], ["O", 0.3911, 0.952, 0.6811], ["O", 0.2081, 0.167, 0.9064], ["P", 0.4245, 0.1669, 0.7821], ["O", 0.1373, 0.2551, 0.4073], ["Al", 0.6907, 0.25, 0.5244], ["O", 0.7036, 0.0976, 0.5322], ["O", 0.4772, 0.0941, 0.4283], ["O", 0.9302, 0.7318, 0.7633], ["O", 0.0773, 0.4705, 0.8035], ["O", 0.5773, 0.0408, 0.3488], ["O", 0.2217, 0.7108, 0.5601], ["O", 0.4164, 0.6813, 0.5009], ["O", 0.9933, 0.6239, 0.8455], ["O", 0.738, 0.9586, 0.8093], ["P", 0.9031, 0.6304, 0.3057], ["Al", 0.2394, 0.9539, 0.6743], ["O", 0.004, 0.5207, 0.4197], ["O", 0.4262, 0.4275, 0.8894], ["O", 0.6991, 0.5183, 0.8343], ["O", 0.1419, 0.9258, 0.7289], ["O", 0.7618, 0.9566, 0.5918], ["O", 0.5739, 0.7069, 0.8443], ["O", 0.0093, 0.5331, 0.6036], ["O", 0.401, 0.0001, 0.9031], ["O", 0.1738, 0.0098, 0.2663], ["O", 0.4719, 0.5685, 0.7192], ["O", 0.7308, 0.8231, 0.3831], ["O", 0.9926, 0.7117, 0.5521], ["P", 0.3453, 0.5205, 0.4981], ["O", 0.9685, 0.9544, 0.342], ["Al", 0.7417, 0.115, 0.3194], ["P", 0.9815, 0.4778, 0.8467], ["O", 0.797, 0.4984, 0.2739], ["P", 0.9431, 0.4257, 0.4638], ["P", 0.2648, 0.239, 0.6303], ["O", 0.8256, 0.383, 0.8213], ["O", 0.3284, 0.255, 0.5773], ["P", 0.6601, 0.0065, 0.58], ["O", 0.2289, 0.0957, 0.6495], ["Al", 0.4123, 0.8873, 0.3305], ["O", 0.8692, 0.3317, 0.6587], ["O", 0.8127, 0.2919, 0.3046], ["P", 0.566, 0.7234, 0.72], ["O", 0.8209, 0.6488, 0.347], ["O", 0.3615, 0.9229, 0.4946], ["O", 0.3537, 0.3553, 0.6658], ["O", 0.8624, 0.0557, 0.6838], ["Al", 0.4703, 0.3889, 0.3361], ["Al", 0.6882, 0.6959, 0.3352], ["O", 0.1172, 0.8263, 0.63], ["O", 0.9096, 0.8531, 0.5968], ["O", 0.5974, 0.8147, 0.2072], ["Al", 0.3853, 0.8037, 0.5297], ["Al", 0.1058, 0.2998, 0.5623], ["O", 0.3863, 0.2242, 0.7376], ["P", 0.2411, 0.4091, 0.3973], ["O", 0.4951, 0.8028, 0.7391], ["O", 0.4745, 0.8163, 0.2843], ["O", 0.4328, 0.0341, 0.7766], ["O", 0.9264, 0.9868, 0.2312], ["O", 0.9361, 0.412, 0.2259], ["P", 0.6212, 0.8687, 0.2615], ["O", 0.8441, 0.0847, 0.36], ["Al", 0.8773, 0.6757, 0.822], ["Al", 0.8433, 0.0531, 0.7527], ["O", 0.1269, 0.2411, 0.6195], ["O", 0.673, 0.277, 0.2259], ["Al", 0.1328, 0.6016, 0.369], ["Al", 0.7712, 0.1476, 0.6743], ["O", 0.0958, 0.1817, 0.5145], ["P", 0.867, 0.9651, 0.3788], ["P", 0.0931, 0.3349, 0.7875], ["O", 0.2566, 0.4956, 0.4462], ["O", 0.1432, 0.9685, 0.5542], ["O", 0.3408, 0.1561, 0.8278], ["O", 0.6599, 0.0985, 0.6229], ["O", 0.96, 0.9797, 0.763], ["O", 0.6455, 0.7826, 0.6723], ["P", 0.7085, 0.8111, 0.8166], ["O", 0.6245, 0.2964, 0.8859], ["O", 0.5109, 0.8852, 0.574], ["Al", 0.2268, 0.1377, 0.5302], ["P", 0.7972, 0.3601, 0.257], ["O", 0.8258, 0.7961, 0.8416], ["O", 0.3776, 0.4202, 0.3836], ["P", 0.889, 0.3711, 0.6047], ["Al", 0.2849, 0.2718, 0.8543], ["O", 0.948, 0.2969, 0.5739], ["Al", 0.3631, 0.3853, 0.7334], ["O", 0.9074, 0.837, 0.6865], ["O", 0.9704, 0.3041, 0.4666], ["Al", 0.5097, 0.1497, 0.3682], ["O", 0.7639, 0.3613, 0.5771], ["O", 0.4299, 0.4525, 0.4952], ["P", 0.3233, 0.1075, 0.2805], ["O", 0.5515, 0.5517, 0.3118], ["O", 0.4083, 0.4128, 0.7998], ["O", 0.1802, 0.4703, 0.3604], ["Al", 0.0223, 0.1766, 0.4559], ["O", 0.1929, 0.374, 0.7441], ["O", 0.2882, 0.1034, 0.4755], ["P", 0.4094, 0.0732, 0.4784], ["Al", 0.53, 0.5294, 0.8401], ["O", 0.9963, 0.4258, 0.8944], ["O", 0.6836, 0.0843, 0.7301], ["O", 0.2805, 0.7635, 0.3654], ["Al", 0.4982, 0.9667, 0.7291], ["O", 0.0241, 0.5296, 0.5098], ["O", 0.4137, 0.1159, 0.2358], ["O", 0.684, 0.7444, 0.762], ["O", 0.7013, 0.0291, 0.2624], ["O", 0.1415, 0.2906, 0.8328], ["O", 0.7879, 0.3659, 0.4745], ["O", 0.5703, 0.3186, 0.3563], ["O", 0.017, 0.6, 0.3229], ["O", 0.3449, 0.248, 0.2978], ["O", 0.9558, 0.754, 0.2706], ["O", 0.2289, 0.4632, 0.5386], ["O", 0.7099, 0.8177, 0.2878], ["O", 0.3616, 0.0353, 0.3248], ["Al", 0.8208, 0.9, 0.6463], ["O", 0.9445, 0.2282, 0.7723], ["O", 0.5132, 0.1801, 0.5158], ["P", 0.679, 0.3605, 0.8377], ["O", 0.5901, 0.287, 0.7911], ["P", 0.0673, 0.6252, 0.5559], ["O", 0.9242, 0.0078, 0.4318], ["P", 0.9854, 0.8725, 0.7351], ["Al", 0.9932, 0.9306, 0.2777], ["P", 0.0425, 0.8522, 0.5878], ["H", 0.5191, 0.1861, 0.2341], ["H", 0.02, 0.4542, 0.246], ["H", 0.6867, 0.8335, 0.193], ["H", 0.9917, 0.0574, 0.209], ["H", 0.4378, 0.4153, 0.924], ["H", 0.2307, 0.0934, 0.9093], ["H", 0.4734, 0.0961, 0.8968], ["H", 0.3651, 0.9627, 0.8708]]}, "structure_after_r2scan": {"lattice_angstrom": [[11.0, 0.0, 0.0], [-5.5, 9.526, 0.0], [0.0, 0.0, 27.024]], "sites_fractional": [["Mo", 0.1488, 0.6488, 0.0583], ["S", 0.816, 0.3163, 0.9993], ["S", 0.8152, 0.3152, 0.1148], ["Mo", 0.3154, 0.9819, 0.0585], ["S", 0.9828, 0.6499, 0.0003], ["S", 0.9814, 0.6475, 0.1162], ["Mo", 0.1483, 0.148, 0.0581], ["S", 0.8159, 0.8153, 0.0003], ["S", 0.8135, 0.8158, 0.1158], ["Mo", 0.3148, 0.4821, 0.0581], ["S", 0.983, 0.1489, 0.9997], ["S", 0.9816, 0.1492, 0.1154], ["Mo", 0.4819, 0.8157, 0.0576], ["S", 0.1493, 0.4832, 0.0001], ["S", 0.148, 0.4814, 0.1158], ["Mo", 0.4825, 0.316, 0.0583], ["S", 0.1478, 0.9799, 0.0014], ["S", 0.1488, 0.9822, 0.1165], ["Mo", 0.6481, 0.6486, 0.0578], ["S", 0.3154, 0.3157, 0.0009], ["S", 0.315, 0.3152, 0.116], ["Mo", 0.8154, 0.9829, 0.0575], ["S", 0.4815, 0.6483, 0.9998], ["S", 0.4807, 0.648, 0.1152], ["Mo", 0.6491, 0.15, 0.057], ["S", 0.3145, 0.8153, 0.0005], ["S", 0.3163, 0.8154, 0.1161], ["Mo", 0.8156, 0.4822, 0.0576], ["S", 0.4807, 0.1492, 0.0004], ["S", 0.4838, 0.1497, 0.1155], ["Mo", 0.9817, 0.8149, 0.0589], ["S", 0.6484, 0.4823, 0.9999], ["S", 0.6494, 0.4826, 0.1158], ["Mo", 0.9821, 0.3157, 0.0574], ["S", 0.6486, 0.9823, 0.9994], ["S", 0.6489, 0.9846, 0.1146], ["O", 0.3895, 0.9669, 0.6807], ["O", 0.1745, 0.1345, 0.9078], ["P", 0.4186, 0.174, 0.7818], ["O", 0.1506, 0.2615, 0.4072], ["Al", 0.6998, 0.2603, 0.5221], ["O", 0.7025, 0.1032, 0.5319], ["O", 0.4645, 0.087, 0.4242], ["O", 0.9178, 0.7266, 0.7629], ["O", 0.0716, 0.4684, 0.8028], ["O", 0.5969, 0.0463, 0.3511], ["O", 0.2252, 0.7219, 0.5589], ["O", 0.4198, 0.6919, 0.4997], ["O", 0.9874, 0.6217, 0.8434], ["O", 0.7261, 0.9542, 0.808], ["P", 0.9211, 0.6354, 0.3044], ["Al", 0.233, 0.9597, 0.6758], ["O", 0.0189, 0.5269, 0.418], ["O", 0.4083, 0.4117, 0.8868], ["O", 0.6938, 0.516, 0.8377], ["O", 0.1325, 0.9225, 0.73], ["O", 0.77, 0.9695, 0.5914], ["O", 0.5656, 0.7044, 0.8458], ["O", 0.0198, 0.5357, 0.6024], ["O", 0.3573, 0.9926, 0.9041], ["O", 0.189, 0.0108, 0.2679], ["O", 0.4523, 0.5797, 0.7102], ["O", 0.7485, 0.826, 0.3828], ["O", 0.9883, 0.7087, 0.5536], ["P", 0.3544, 0.5318, 0.4969], ["O", 0.987, 0.9579, 0.3427], ["Al", 0.7594, 0.119, 0.3201], ["P", 0.9745, 0.4754, 0.8461], ["O", 0.818, 0.5025, 0.2726], ["P", 0.9552, 0.4324, 0.462], ["P", 0.2647, 0.2414, 0.6301], ["O", 0.8176, 0.3788, 0.8217], ["O", 0.3296, 0.2475, 0.5781], ["P", 0.6639, 0.0143, 0.5802], ["O", 0.2112, 0.0953, 0.6507], ["Al", 0.4333, 0.8919, 0.3319], ["O", 0.8751, 0.336, 0.6572], ["O", 0.8301, 0.2967, 0.3064], ["P", 0.5548, 0.7309, 0.7177], ["O", 0.8381, 0.6504, 0.3463], ["O", 0.3747, 0.9387, 0.4971], ["O", 0.3612, 0.357, 0.6642], ["O", 0.8627, 0.062, 0.6846], ["Al", 0.4869, 0.3934, 0.3361], ["Al", 0.7065, 0.699, 0.3348], ["O", 0.1142, 0.8291, 0.631], ["O", 0.9054, 0.8533, 0.597], ["O", 0.6079, 0.8143, 0.2088], ["Al", 0.3914, 0.8134, 0.5302], ["Al", 0.1123, 0.3085, 0.5602], ["O", 0.3768, 0.2238, 0.7365], ["P", 0.2552, 0.4147, 0.3961], ["O", 0.488, 0.8128, 0.7384], ["O", 0.4981, 0.8187, 0.2879], ["O", 0.4264, 0.0402, 0.7772], ["O", 0.9488, 0.0036, 0.2331], ["O", 0.9464, 0.4029, 0.2252], ["P", 0.6414, 0.8715, 0.2623], ["O", 0.8621, 0.0881, 0.3604], ["Al", 0.868, 0.6719, 0.8223], ["Al", 0.837, 0.0525, 0.7534], ["O", 0.1352, 0.2572, 0.6182], ["O", 0.6846, 0.2754, 0.2289], ["Al", 0.1502, 0.6077, 0.3678], ["Al", 0.7716, 0.1536, 0.6748], ["O", 0.1019, 0.1866, 0.5145], ["P", 0.8847, 0.9682, 0.3789], ["P", 0.0915, 0.3356, 0.7875], ["O", 0.2704, 0.5046, 0.4441], ["O", 0.1378, 0.9642, 0.5537], ["O", 0.3339, 0.1642, 0.8271], ["O", 0.662, 0.1055, 0.6229], ["O", 0.9501, 0.9757, 0.7632], ["O", 0.6432, 0.7987, 0.6721], ["P", 0.6956, 0.8061, 0.8156], ["O", 0.6119, 0.2858, 0.8853], ["O", 0.5166, 0.8889, 0.575], ["Al", 0.225, 0.1338, 0.5309], ["P", 0.8127, 0.3602, 0.2578], ["O", 0.8158, 0.7933, 0.8391], ["O", 0.391, 0.4235, 0.3831], ["P", 0.8953, 0.3751, 0.6032], ["Al", 0.26, 0.2491, 0.8609], ["O", 0.9517, 0.3003, 0.5715], ["Al", 0.3645, 0.3968, 0.7307], ["O", 0.8998, 0.8361, 0.6864], ["O", 0.9833, 0.3113, 0.4658], ["Al", 0.525, 0.1544, 0.3667], ["O", 0.7722, 0.3694, 0.5754], ["O", 0.4433, 0.4684, 0.496], ["P", 0.3394, 0.1106, 0.2793], ["O", 0.567, 0.5564, 0.3122], ["O", 0.4306, 0.4377, 0.791], ["O", 0.1947, 0.4744, 0.3585], ["Al", 0.0335, 0.182, 0.455], ["O", 0.1886, 0.3737, 0.7435], ["O", 0.2901, 0.1075, 0.4761], ["P", 0.4149, 0.0829, 0.4763], ["Al", 0.5206, 0.526, 0.8404], ["O", 0.9918, 0.4251, 0.8937], ["O", 0.6812, 0.0908, 0.7299], ["O", 0.2998, 0.7685, 0.3663], ["Al", 0.4947, 0.9776, 0.7291], ["O", 0.031, 0.5373, 0.5084], ["O", 0.4244, 0.121, 0.233], ["O", 0.665, 0.7383, 0.7608], ["O", 0.719, 0.0318, 0.2635], ["O", 0.1468, 0.2975, 0.8327], ["O", 0.7995, 0.3721, 0.4717], ["O", 0.5872, 0.3245, 0.3572], ["O", 0.0378, 0.6092, 0.3214], ["O", 0.3624, 0.2502, 0.2984], ["O", 0.9692, 0.759, 0.2697], ["O", 0.2339, 0.4709, 0.536], ["O", 0.7342, 0.8221, 0.287], ["O", 0.3851, 0.0394, 0.3218], ["Al", 0.8199, 0.9063, 0.6467], ["O", 0.9427, 0.2247, 0.7746], ["O", 0.5269, 0.2006, 0.5083], ["P", 0.6712, 0.3577, 0.8387], ["O", 0.5834, 0.2917, 0.7908], ["P", 0.0715, 0.6302, 0.5551], ["O", 0.9414, 0.0115, 0.432], ["P", 0.9753, 0.8685, 0.7355], ["Al", 0.0084, 0.936, 0.2775], ["P", 0.0376, 0.8509, 0.5885], ["H", 0.5308, 0.1878, 0.232], ["H", 0.034, 0.4427, 0.2429], ["H", 0.6906, 0.8278, 0.1907], ["H", 0.011, 0.0647, 0.208], ["H", 0.4191, 0.4119, 0.9224], ["H", 0.2072, 0.0685, 0.9122], ["H", 0.4429, 0.0817, 0.8996], ["H", 0.3366, 0.9518, 0.8715]]}, "definitions": "The barrier for holes is the channel's valence edge less the insulator's, and that for electrons is the insulator's conduction edge less the channel's. By our own rule, the glass's valence edge passes over one filled level for every 20 anions, which in oxides usually puts it 0.2 to 0.7 eV under the highest, and with nitrogen can put it further. Its conduction edge passes over up to as many empty levels that are spread over fewer than ten atoms.", "run_times": ["r²SCAN and HSE06 on the channel in our DFT code, 2 runs (3 to 12 atoms): 8 to 30 s each on 16 vCPUs (AMD EPYC, Intel Xeon).", "melt, quench and vibrations of the glass with PET-MAD, 6 runs (114 atoms): 1,860 to 2,666 s each on 4 vCPUs (AMD EPYC, Intel Xeon).", "r²SCAN relaxation of the glass in our DFT code, 6 runs (114 atoms): 264 to 468 s each on 16 vCPUs (AMD EPYC, Intel Xeon).", "levels of the glass in our DFT code, once with HSE06 and twice with dielectric-dependent PBE0, 6 runs (114 atoms): 201 to 422 s each on 16 vCPUs (AMD EPYC).", "melt and quench of the film with PET-MAD, 16 runs (138 atoms): 1,365 to 2,712 s each on 4 vCPUs (AMD EPYC, Intel Xeon).", "relaxation of the sheet on the film with PET-MAD and D3, 16 runs (174 atoms): 286 to 828 s each on 4 vCPUs (AMD EPYC, Intel Xeon).", "r²SCAN+rVV10 relaxation of the stack in our DFT code, 16 runs (174 atoms): 56 to 280 s each on 16 vCPUs (AMD EPYC, Intel Xeon)."]}